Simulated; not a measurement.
{"formula": "Tl4SnSe4", "space_group": "P2_1/c", "property": "spin–orbit splittings at the band edges", "method": {"name": "r²SCAN with spin–orbit coupling", "program": "dft", "known_error": "In our tests on 11 semiconductors with no atom heavier than tellurium, r²SCAN's split-off energies were typically 5% under the measured ones (in Carrier and Wei, arXiv:cond-mat/0403409), while its gaps are usually too narrow, and its spin splittings have had only one test against measurement (Sakano et al., arXiv:1205.3005)."}, "notes": ["The bands, and so the gap, were made self-consistent with spin–orbit coupling, with no atom moved.", "The crystal has an inversion, which with time reversal keeps every level twofold, so no band's spins are split.", "Coordinates of k are in the reciprocal axes of the conventional cell.", "The remaining notes are on the crystal's structure and ground state.", "The gap in r²SCAN+rVV10 is typically 20 to 30% too narrow, by our tests."], "caution": "The crystal's structure or ground state is in some doubt; see the notes after the results.", "structure": {"cell": {"a": 8.476, "b": 8.413, "c": 15.85, "beta": 102.65}, "sites": [["Tl", "4e", 0.0332, 0.0235, 0.1227], ["Tl", "4e", 0.2051, 0.1042, 0.6344], ["Tl", "4e", 0.3902, 0.6728, 0.6154], ["Tl", "4e", 0.3995, 0.7013, 0.3658], ["Sn", "4e", 0.2035, 0.1156, 0.3784], ["Se", "4e", 0.0672, 0.6885, 0.2195], ["Se", "4e", 0.1736, 0.6263, 0.97], ["Se", "4e", 0.297, 0.1401, 0.9693], ["Se", "4e", 0.4094, 0.056, 0.2876]], "relaxed_in": "r²SCAN+rVV10", "starting_structure": "a calculated one from the Materials Cloud three-dimensional crystals database, as copied in the data set Massive Atomic Diversity"}, "values": {"r²SCAN_gap_without_the_coupling_eV": 1.38, "r²SCAN_gap_with_the_coupling_eV": 1.29, "valence_top_at": "near k = (0.23, 0.2, −0.04)", "conduction_bottom_at": "near k = (0.46, 0.31, 0.04)", "valence_spin_splitting_meV": 0, "valence_spin_splitting_coefficient_α_eV_Å": 0, "conduction_spin_splitting_meV": 0, "conduction_spin_splitting_coefficient_α_eV_Å": 0}, "measured": ["Measured: band gap 1.5 eV."], "ground_state": {"method": "r²SCAN+rVV10", "program": "dft", "energy_above_hull_meV_per_atom": 0, "magnetic_order": "none"}, "notes_on_the_results": {"notes": ["Without the coupling, neither edge is a threefold level that lies clear of the other bands, so no split-off energy is given.", "The remaining notes are on the crystal's structure and ground state.", "Learned potentials relaxed some other structures of this formula and put them higher, and DFT didn't calculate them, so one may still be lower."]}, "run_times": {"this_property": ["r²SCAN single point, 2 runs (36 atoms): 7 s (12 k-points) and 27 s (40 k-points) on 16 vCPUs.", "r²SCAN single point with band energies, 3 runs (36 atoms, 12 k-points): from 21 s (bands at 30 k-points) to 33 s (bands at 48 k-points) on 16 vCPUs (AMD EPYC), summing to 79 s.", "r²SCAN+SOC single point with band energies (36 atoms, 12 k-points, with a search for the band edges over many further k-points): 63 s on 16 vCPUs (AMD EPYC).", "Together these used 47 vCPU-minutes."]}}